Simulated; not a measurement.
{"formula": "Mg2VNi9", "space_group": "P4/mmm", "property": "orbital make-up of the electronic states", "method": {"name": "r²SCAN, with Löwdin's projections of the states", "program": "our DFT code", "known_error": "In our tests on 61 crystals, our DFT code and VASP agreed within 0.05 eV on a centre and 1 point on a share nine times in ten, but another choice of orbitals often changes a share by 10 to 60% of itself, and typically moves a centre by 0.1 eV, or by 0.3 for an early metal's d and 0.7 for a metal's p."}, "notes": ["Our DFT code projects the states on free atoms' orbitals, made orthogonal by Löwdin's method, and our own script averages over energy, so counts and shares are approximate.", "A shell's centre is the mean energy of the middle 80% of its filled states, over all its element's atoms, and its marks are the means around their 10% and 90% points. Its count includes its share of the bonds, so a formally empty shell has one too.", "Energies are from the Fermi level, and states are counted down to −12 eV, or −17 for V 3d. A shell may have gaps between its marks, so its centre is a mean and needn't be a level. Weight in a distant band can pull a mark far out, and the centre too.", "Densities of states are of both spins, and are converged to about 5%, except beside narrow peaks and in dips. Those at the Fermi level are averaged over about 0.1 eV, so beside a steep edge they take in its tail.", "The rest of the states lies in shells that aren't named, such as most elements' outer s, or in no orbital, as between the atoms. Most metals' empty p shells aren't projected on, so their neighbours' counts and shares take in part of that weight.", "The remaining notes are on the crystal's structure and ground state.", "r²SCAN can give a metal moments that are too large, or that the real one lacks, and can choose the wrong order."], "caution": "The crystal's structure or ground state is in some doubt; see the notes after the results.", "values": {"filled_shells": {"V 3d": {"electrons_per_atom": 4.0, "centre_eV": -2.74, "lower_mark_eV": -4.6, "upper_mark_eV": -0.7}, "Ni 3d": {"electrons_per_atom": 8.9, "centre_eV": -1.99, "lower_mark_eV": -3.7, "upper_mark_eV": -0.7}}, "states_at_the_fermi_level_per_eV_per_atom": 0.52, "mean_states_per_eV_per_atom_in_ranges_from_the_fermi_level": {"−1.5 to 0 eV": 1.83, "−0.3 to 0 eV": 0.65, "0 to 0.3 eV": 0.52, "0 to 1.5 eV": 0.7}, "shares_at_the_fermi_level_percent": {"Ni 3d": 75, "V 3d": 9, "the rest": 16}, "states_at_the_fermi_level_per_eV_per_atom_of_its_element": {"V 3d": 0.56, "Ni 3d": 0.52}}, "structure": {"cell": {"a": 3.57, "c": 10.73}, "sites": [["Mg", "2g", 0, 0, 0.3305], ["V", "1a", 0, 0, 0], ["Ni", "1c", 0.5, 0.5, 0], ["Ni", "2e", 0, 0.5, 0.5], ["Ni", "2h", 0.5, 0.5, 0.3297], ["Ni", "4i", 0, 0.5, 0.1568]], "relaxed_in": "r²SCAN", "starting_structure": "a calculated one, made by putting other elements into a structure from the Materials Project or the Crystallography Open Database and relaxing it with the learned potential PET-OMat"}, "ground_state": {"method": "r²SCAN", "program": "our DFT code", "energy_above_hull_meV_per_atom": 39, "magnetic_order": "ferromagnetic", "kind_of_order_is_decided_in_this_method": false}, "notes_on_the_results": {"notes": ["Within 1.5 eV of the Fermi level the density of states, per eV and atom and averaged over about 0.1 eV, is highest (2.67) at −1.35 eV. Within 1.5 eV of the Fermi level it is lowest (0.42) at +0.45 eV.", "The remaining notes are on the crystal's structure and ground state.", "The magnetic order is undecided, since the lowest states are too close to rank with confidence."]}, "run_times": {"this_property": ["Our DFT code, r²SCAN single point with density of states (12 atoms, 400 k-points, 1,944-point k-mesh for the density of states, spin-polarised): 64 s on 16 vCPUs (AMD EPYC)."]}}